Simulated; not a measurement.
{"formula": "FeSb4O12", "space_group": "P1", "property": "band gap and magnetic moments under pressure", "method": {"name": "r²SCAN+U (U = 2.5 eV on Fe), from cells of slightly less and more volume with the shape and atoms relaxed, at 0 K", "program": "dft", "known_error": "In our tests of r²SCAN on nine mostly stiff crystals without moments, the gap's dE/d ln V was on average 1.0 eV from the measured one and its dE/dP 7 meV per GPa, though a soft crystal's error per GPa can be many times that, and those tests say nothing of a magnet's slopes."}, "notes": ["The slopes leave out spin–orbit coupling, which can change them.", "The remaining notes are on the crystal's structure and ground state.", "In our tests on oxides, the gap in r²SCAN with a U missed measured ones by 0.5 eV on average, and was about as often too wide as too narrow.", "r²SCAN+U can choose the wrong magnetic order, or give one to a crystal that really has none."], "values": {"gap_slope_with_pressure_meV_per_GPa": -13.9, "gap_slope_with_log_volume_eV": 1.62, "least_direct_gap_slope_with_log_volume_eV": null, "log_moment_slope_with_log_volume": 0.07, "hydrostatic_bulk_modulus_GPa": 116}, "structure": {"cell": {"a": 5.125, "b": 5.425, "c": 7.436, "alpha": 85.14, "beta": 89.83, "gamma": 88.48}, "sites": [["Fe", "1a", 0.0037, 0.004, 0.0031], ["Sb", "1a", 0.0041, 0.5937, 0.7847], ["Sb", "1a", 0.4927, 0.1238, 0.2956], ["Sb", "1a", 0.5003, 0.1108, 0.7778], ["Sb", "1a", 0.971, 0.5799, 0.3016], ["O", "1a", 0.1048, 0.6335, 0.0491], ["O", "1a", 0.1777, 0.9247, 0.7584], ["O", "1a", 0.1577, 0.2688, 0.3536], ["O", "1a", 0.3061, 0.782, 0.357], ["O", "1a", 0.3251, 0.4282, 0.7287], ["O", "1a", 0.3586, 0.111, 0.041], ["O", "1a", 0.627, 0.0991, 0.5374], ["O", "1a", 0.6531, 0.4361, 0.2262], ["O", "1a", 0.7174, 0.8194, 0.8676], ["O", "1a", 0.806, 0.9233, 0.2258], ["O", "1a", 0.8168, 0.2863, 0.8692], ["O", "1a", 0.8632, 0.6153, 0.5452]], "relaxed_in": "r²SCAN+U (U = 2.5 eV on Fe)", "starting_structure": "a calculated one from the Alexandria database"}, "ground_state": {"method": "r²SCAN+U", "program": "dft", "energy_above_hull_meV_per_atom": 114, "band_gap_eV": 0.73, "band_gap_with_spin_orbit_eV": 0.73, "magnetic_order": "antiferromagnetic"}, "notes_on_the_results": {"notes": ["With 2% less and more volume (steps of 0.02 in ln V), and the shape and atoms relaxed, in the same magnetic order, the pressure changes by +2.41 and −2.24 GPa, which is a bulk modulus of 116 GPa. Each 1% of volume changes a by 0.39%, b by 0.29% and c by 0.30%, and the angles too.", "The r²SCAN+U gap changes by −34 meV when squeezed and by +31 meV when stretched, so dE/d ln V is 1.62 eV and dE/dP is −13.9 meV per GPa.", "The least direct gap is given no slope, since the cell folds the bands of a smaller one.", "The integral of the spin density's size, which is 0.35 μB per atom, changes by −0.14% when squeezed and by +0.13% when stretched, so d ln m/d ln V is 0.07."]}, "run_times": {"this_property": ["r²SCAN+U relaxation in a fixed cell, 9 runs (34 atoms, 96 k-points, spin-polarised): from 2.4 min (3 steps) to 4.5 min (7 steps) on 16 vCPUs (AMD EPYC), summing to 30 min.", "r²SCAN+U single point with band energies, 3 runs (34 atoms, 96 k-points, bands at 77 k-points, spin-polarised): 90 s to 2.5 min each on 16 vCPUs (AMD EPYC), summing to 5.8 min.", "Together these used 9.6 vCPU-hours."]}}